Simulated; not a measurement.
{"formula": "CrFe2GaC", "space_group": "P4/mmm", "property": "Bader charges", "method": {"name": "r²SCAN, with Bader's analysis of the density", "program": "our DFT code", "known_error": "In our tests on over 100 crystals, our DFT code's and VASP's mean charges of an element differed by 0.01 e in the median, and by about 0.3 e at most, in perchlorates, where our DFT code's match a calculation with all the electrons."}, "notes": ["A Bader charge is not an oxidation state: in a salt it's usually smaller, and in an alloy it also counts how the atoms share the space.", "Our own script averages the atoms' charges, and gives any maximum of the density on a bond between two like atoms of a non-metal or metalloid to those atoms.", "Electrons between the atoms, as in an electride, count as an atom's unless the density has a maximum there.", "The remaining notes are on the crystal's structure and ground state.", "r²SCAN puts the magnetic metals Cr, Fe and Co too low in energy beside many of their compounds, so one that has been made can seem unstable, most of all where that element is among its competing phases.", "r²SCAN can give a metal moments that are too large, or that the real one lacks, and can choose the wrong order."], "caution": "The crystal's structure or ground state is in some doubt; see the notes after the results.", "structure": {"cell": {"a": 3.812, "c": 3.877}, "sites": [["Cr", "1a", 0, 0, 0], ["Fe", "2e", 0, 0.5, 0.5], ["Ga", "1c", 0.5, 0.5, 0], ["C", "1b", 0, 0, 0.5]], "relaxed_in": "r²SCAN", "starting_structure": "a calculated one from the Alexandria database"}, "values": {"mean_charges_e": {"Cr": 0.82, "Fe": 0.45, "Ga": -0.15, "C": -1.56}, "mean_basin_volumes_Å3": {"Cr": 10.3, "Fe": 10.9, "Ga": 15.1, "C": 9.1}}, "ground_state": {"method": "r²SCAN", "program": "our DFT code", "energy_above_hull_meV_per_atom": 141, "magnetic_order": "ferrimagnetic"}, "notes_on_the_results": {"notes": ["The remaining notes are on the crystal's structure and ground state.", "Against the structure on which the magnetic orders were first compared, the lowest one's relaxation strains the crystal by up to 2.4%."]}, "run_times": {"this_property": ["Our DFT code, r²SCAN single point with Bader charges (10 atoms, 9×9×9 k-mesh, spin-polarised): 79 s on 16 vCPUs (Intel Xeon)."]}}